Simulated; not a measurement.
{"formula": "Li2NpMo2O10", "space_group": "P-1", "property": "relaxed structure and formation energy", "method": {"name": "r²SCAN+U (U = 1 eV on Np and 2.7 eV on Mo)", "program": "dft", "known_error": "On 18 oxides and halides of Np and Pu in our tests, each left out of the fit of its elements' energies, it missed measured formation enthalpies by 0.04 eV per atom on average, but, partly against estimated enthalpies, it put some halides 0.05 to 0.27 too low."}, "notes": ["A learned potential took the relaxation's first steps, and DFT finished it. No distortion of lower symmetry was looked for, except any that an order of spins or orbitals brings, so the crystal may be unstable against one.", "The values with spin–orbit coupling rest on a further run, with no atom moved and the spins started along c. All the others leave it out.", "The hull is built from a list of measured and predicted phases of these elements, in the same method. Most of those were relaxed by a learned potential and then loosely by DFT, which in a few left the potential's cell as it was.", "The energies of the metals with a U, and of O₂, F₂ and Cl₂, each have a shift that is fitted to measured formation enthalpies.", "A label such as O1 counts that element's sites, in the structure's order.", "The formation energy is relative to bcc Li, Np's fitted energy, Mo's fitted energy and O₂'s fitted energy.", "Our list of phases has no other structure of this formula, so none was compared.", "The moments on neptunium are the spins alone, without the orbital moment, which opposes the spin and is usually as large or larger. The real moments on neptunium, and their order, may be quite different, or they may vanish.", "Neptunium has no stable isotope, so this crystal is radioactive.", "The formation energy isn't corrected for spin–orbit coupling.", "In our tests on NpO₂ and PuO₂, the gap in r²SCAN+U was 0.9 to 1.4 eV too narrow (against the measured gaps in McCleskey et al., J. Appl. Phys. 113, 013515, 2013).", "With spin–orbit coupling a gap in r²SCAN+U is usually too narrow, so it needn't be nearer the real one than the gap without.", "r²SCAN+U can choose the wrong magnetic order, or give one to a crystal that really has none."], "caution": "Some of these results are doubtful; see the notes after them.", "values": {"formation_energy_eV_per_atom": -2.336, "energy_above_hull_meV_per_atom": 0, "band_gap_eV": 2.27, "gap_is_direct": true, "least_direct_gap_eV": 2.27, "density_g_per_cm3": 4.44, "volume_Å3_per_atom": 15.04, "magnetic_order": "ferromagnetic", "kind_of_order_is_decided_in_this_method": false, "net_moment_μB_per_formula_unit": 1.0, "band_gap_with_spin_orbit_eV": 1.91, "dimensions_of_bonding": 3, "is_polar": false, "nearest_neighbours_Å": {"Mo–O": 1.75, "Np–O": 1.78, "Li–O": 2.0}, "neighbours": {"Li": "5 O at 2.00 to 2.19 Å [LiO₅ trigonal bipyramid]", "Np": "6 O (2 at 1.78, 2 at 2.25 and 2 at 2.26 Å, the nearest two 180° apart) [NpO₆ octahedron, uneven bonds]", "Mo": "4 O (2 at 1.75, 1 at 1.78 and 1 at 1.79 Å) [MoO₄ tetrahedron]", "O1 and O2": "1 Mo at 1.78 to 1.79 Å and 1 Np at 2.25 to 2.26 Å", "O3 and O4": "1 Mo at 1.75 Å and 2 Li at 2.00 to 2.19 Å", "O5": "1 Np at 1.78 Å and 1 Li at 2.06 Å"}, "shortest_distances_of_other_pairs_Å": {"Li–Li": 3.06, "Li–Mo": 3.34, "Li–Np": 3.58, "Np–Mo": 3.67}, "lowest_mixture_of_other_formulas": [{"formula": "NpMoO6", "space_group": "P2_1/c", "share_of_atoms": 0.533, "formation_energy_eV_per_atom": -2.399, "structure_is_by_analogy": true}, {"formula": "Li2MoO4", "space_group": "R-3", "share_of_atoms": 0.467, "formation_energy_eV_per_atom": -2.242, "structure_is_from": "the Materials Project"}], "energy_above_that_mixture_meV_per_atom": -10}, "structure": {"cell": {"a": 5.374, "b": 5.769, "c": 8.237, "alpha": 107.82, "beta": 100.82, "gamma": 104.45}, "sites": [["Li", "2i", 0.4748, 0.2148, 0.4281], ["Np", "1a", 0, 0, 0], ["Mo", "2i", 0.0819, 0.3459, 0.696], ["O", "2i", 0.0193, 0.6245, 0.8237], ["O", "2i", 0.2116, 0.207, 0.8462], ["O", "2i", 0.2209, 0.8754, 0.4558], ["O", "2i", 0.3066, 0.4359, 0.5807], ["O", "2i", 0.3067, 0.0555, 0.1561]], "relaxed_in": "r²SCAN+U (U = 1 eV on Np and 2.7 eV on Mo)", "before_relaxation": {"source": "a guess, made by putting other elements into another crystal's structure, and relaxing or resizing it with learned potentials", "space_group": "P-1", "cell": {"a": 5.398, "b": 5.828, "c": 8.162, "alpha": 107.94, "beta": 100.01, "gamma": 105.15}, "sites": [["Li", "2i", 0.4778, 0.2147, 0.4285], ["Np", "1a", 0, 0, 0], ["Mo", "2i", 0.0808, 0.3508, 0.6978], ["O", "2i", 0.0415, 0.6357, 0.8336], ["O", "2i", 0.2072, 0.2044, 0.8411], ["O", "2i", 0.2283, 0.8615, 0.446], ["O", "2i", 0.2943, 0.4259, 0.5701], ["O", "2i", 0.3112, 0.0771, 0.162]]}}, "notes_on_the_results": {"notes": ["The lowest orders that were compared lie within 1 meV per magnetic atom of each other, so in this method the crystal would order only below about 10 K, if at all, unless other pairs of spins couple more strongly.", "Through its 5 O, Li shares edges with 2 Li, and corners with 1 Np and 4 Mo. Through its 6 O, Np shares corners with 2 Li and 4 Mo. Through its 4 O, Mo shares corners with 4 Li and 2 Np.", "The magnetic order is undecided, since the lowest states are too close to rank with confidence.", "The gap depends on the order: in r²SCAN+U and on the same k-points, another state, with opposed spins and no net moment, has a gap that is 0.09 eV wider.", "Occupations of the f and d shells' natural orbitals, out of 1 for each spin, with U = 2.7 eV on Mo and 1 eV on Np: Np, majority 1.00, 0.62, 0.28, 0.27, 0.13, 0.11, 0.05 and minority 0.58, 0.25, 0.24, 0.10, 0.09, 0.05, 0.00; Mo, 0.41, 0.40, 0.39, 0.38 × 2 in both spins. These 5f orbitals are found without spin–orbit coupling, which would mix them, so the real states are combinations of them.", "The electrons with a U may settle in several states, and this is the lowest that a search found in this cell.", "The band gap is direct, at the zone-boundary point k = (0, 0, 0.5). Both edges of the gap belong to the majority spin. Here k is in the reciprocal axes of the conventional cell."]}, "run_times": {"relaxation_and_ground_state": ["The learned potential PET-OMat, first guess at the structure, which DFT may not use (15 atoms): 13 s on 4 vCPUs (AMD EPYC).", "r²SCAN+U single point, 14 runs (spin-polarised): from 10 s (15 atoms, 48 k-points, light settings) to 90 s (15 atoms, 192 k-points) on 16 vCPUs, summing to 8.0 min.", "r²SCAN+U single point, 6 runs (15 atoms, light settings): from 27 s (36 k-points, spin-polarised) to 51 s (40 k-points, spin-polarised) on 4 vCPUs, summing to 3.8 min.", "r²SCAN+U search for the lowest filling of the orbitals, 2 runs (15 atoms, 18 k-points, spin-polarised, light settings): 25 to 31 s each on 4 vCPUs (Intel Xeon).", "r²SCAN+U relaxation (15 atoms, 48 k-points, spin-polarised, 13 steps): 2.1 min on 16 vCPUs (AMD EPYC).", "r²SCAN+U single point with band energies, 3 runs (15 atoms, spin-polarised): from 11 s (36 k-points, bands at 17 k-points) to 58 s (192 k-points, bands at 184 k-points) on 16 vCPUs, summing to 96 s.", "r²SCAN+U+SOC single point with band energies, 2 runs (15 atoms, 36 k-points): 42 s (bands at 17 k-points) and 5.3 min (with a search for the band edges over many further k-points) on 16 vCPUs (AMD EPYC).", "Together these used 5.0 vCPU-hours."]}}